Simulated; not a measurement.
{"material": "amorphous P₀.₉B₀.₁O₂.₄ on 4H-SiC", "family": "amorphous insulators on GaN and silicon carbide", "design": {"channel": "4H-SiC", "host": "P", "guest": "B", "share": 0.1, "nitrogen": 0}, "what": "one cell of amorphous P₀.₉B₀.₁O₂.₄", "formula": "B3O77P29", "method": "Quenched from the melt with the learned potential PET-MAD, which also gave the vibrations, and relaxed with its cell in r²SCAN (our DFT code). The gap with vibrations is from one snapshot, so its difference from the gap at rest is noisy. A gap is at Γ. It passes over one filled level for every 20 anions, and up to as many empty ones that are spread over fewer than ten atoms. The optical permittivity is from r²SCAN in VASP.", "check_against_measurements": {"summary": "Barriers for holes were compared with 18 photoemission values from three groups, mostly of simple oxides on GaN. A change of insulator within one group's values was 0.63 eV off, against 1.03 eV for predicting no change, but among the metal oxides alone it was hardly better than predicting no change. Barriers for electrons failed the same check (1.6 eV off, no better than no change), and oxynitrides, the interface's own dipole and the other properties are unchecked.", "properties": {"barrier for holes": {"bar": "missed, with an error in a change of 0.63 eV, where 0.5 was allowed and predicting no change gives 1.03", "least_change_taken_as_resolved": "0.65 eV"}}, "failed": {"barrier for electrons": "an error in a change of 1.63 eV, against a bar of 0.50 and 1.60 for predicting no change"}}, "known_limit": "Against 12 measured cases on GaN and SiC, ten of this method's conduction edges were within about 0.8 eV, as often high as low. MgO's was about 3 eV too low, and that of an oxide of Al and Ti 1.5 eV too high. So a change in the barrier for electrons between insulators was no better than predicting none.", "caveats": ["By our own rule, a cell is partly crystallised if its cations' strongest Bragg peak is over half a perfect crystal's. Glassy ones have 0.15 to 0.4 of it, and some lie between.", "The hybrid's gaps of these glasses can miss those of real films by about 2 eV either way. Silica's is 9.9 eV against a measured 8.9 (Afanas'ev and Stesmans, 2000), and MgO's barriers on GaN are 2.3 eV for holes and 0.1 for electrons, against a measured 1.2 and 2.8 (Supardan and colleagues, 2019)."], "quench_ps": 13.8, "partly_crystallised": false, "density_g_cm3": 1.806, "optical_permittivity_zz": 1.945, "gap_ev": {"r2scan": 5.228, "hse06": 6.37, "dielectric_dependent_pbe0": 10.014, "dielectric_dependent_pbe0_with_vibrations": 9.594}, "cations": {"B": {"anions_around": 3.667, "median_bond_angstrom": 1.454}, "P": {"anions_around": 4.034, "median_bond_angstrom": 1.577}}, "largest_force_left_ev_angstrom": 0.053, "structure_from_learned_potential": {"lattice_angstrom": [[13.199, 0.0, 0.0], [0.0, 13.199, 0.0], [0.0, 0.0, 13.199]], "sites_fractional": [["P", 0.6315, 0.7761, 0.2893], ["B", 0.6018, 0.0932, 0.4319], ["P", 0.3441, 0.5366, 0.401], ["O", 0.5469, 0.7208, 0.3522], ["P", 0.2907, 0.858, 0.2099], ["O", 0.0909, 0.0247, 0.1902], ["P", 0.975, 0.0395, 0.4223], ["O", 0.048, 0.6907, 0.296], ["O", 0.1997, 0.4316, 0.0002], ["O", 0.3954, 0.1232, 0.223], ["O", 0.9659, 0.3909, 0.0074], ["P", 0.679, 0.379, 0.7068], ["O", 0.1519, 0.7081, 0.7543], ["O", 0.7907, 0.3359, 0.7351], ["O", 0.9464, 0.2965, 0.8371], ["O", 0.8833, 0.04, 0.6718], ["O", 0.281, 0.4961, 0.48], ["O", 0.384, 0.8155, 0.2468], ["B", 0.2986, 0.435, 0.0537], ["P", 0.0168, 0.9518, 0.1299], ["P", 0.3417, 0.5411, 0.2168], ["P", 0.6192, 0.1861, 0.6158], ["O", 0.7285, 0.1349, 0.6403], ["O", 0.2922, 0.6048, 0.3096], ["O", 0.4922, 0.8481, 0.553], ["O", 0.5067, 0.2693, 0.2095], ["O", 0.2838, 0.978, 0.2114], ["P", 0.8715, 0.2572, 0.7623], ["P", 0.7786, 0.0687, 0.7266], ["O", 0.0774, 0.4317, 0.8535], ["O", 0.0083, 0.8593, 0.2072], ["O", 0.0111, 0.7027, 0.9007], ["O", 0.6125, 0.3385, 0.7985], ["O", 0.4523, 0.5561, 0.165], ["O", 0.8811, 0.0445, 0.3485], ["O", 0.3256, 0.0473, 0.3911], ["O", 0.3082, 0.2757, 0.8682], ["O", 0.2143, 0.1428, 0.2602], ["P", 0.6928, 0.1367, 0.1335], ["O", 0.3442, 0.3348, 0.0467], ["P", 0.7417, 0.6614, 0.2089], ["P", 0.5065, 0.1557, 0.2413], ["O", 0.924, 0.9945, 0.0929], ["O", 0.6997, 0.0615, 0.3925], ["O", 0.3865, 0.1556, 0.9997], ["O", 0.4554, 0.6861, 0.0072], ["P", 0.3058, 0.0689, 0.286], ["P", 0.9681, 0.1143, 0.6283], ["O", 0.4284, 0.3824, 0.7665], ["O", 0.6127, 0.1767, 0.5009], ["O", 0.5897, 0.5363, 0.3674], ["O", 0.3916, 0.4692, 0.3131], ["P", 0.604, 0.3371, 0.1728], ["O", 0.6358, 0.719, 0.1808], ["O", 0.9451, 0.1185, 0.5094], ["O", 0.544, 0.0109, 0.4704], ["O", 0.7168, 0.1141, 0.0299], ["O", 0.6817, 0.9174, 0.5668], ["O", 0.9242, 0.2252, 0.6601], ["O", 0.2839, 0.454, 0.1628], ["O", 0.188, 0.8236, 0.2634], ["O", 0.6775, 0.4846, 0.6818], ["P", 0.0938, 0.1296, 0.2514], ["O", 0.0416, 0.214, 0.2067], ["O", 0.1129, 0.7346, 0.1142], ["P", 0.5758, 0.9175, 0.5355], ["P", 0.7837, 0.1175, 0.3349], ["P", 0.1106, 0.6917, 0.8545], ["O", 0.6481, 0.304, 0.6192], ["O", 0.7615, 0.0889, 0.2175], ["O", 0.6291, 0.3955, 0.2714], ["O", 0.7108, 0.5477, 0.2293], ["O", 0.8916, 0.4839, 0.8439], ["O", 0.0707, 0.0943, 0.6582], ["P", 0.3121, 0.3509, 0.7739], ["P", 0.164, 0.8123, 0.0403], ["P", 0.4015, 0.6074, 0.0607], ["O", 0.2659, 0.3153, 0.6821], ["O", 0.5379, 0.1414, 0.3479], ["O", 0.6259, 0.8855, 0.2923], ["O", 0.7252, 0.9894, 0.7777], ["O", 0.3624, 0.5115, 0.0036], ["O", 0.8028, 0.2238, 0.3544], ["O", 0.1871, 0.7763, 0.937], ["O", 0.0934, 0.9086, 0.0437], ["O", 0.8193, 0.1589, 0.8026], ["O", 0.8294, 0.6743, 0.1454], ["P", 0.0848, 0.7678, 0.2295], ["P", 0.1747, 0.4767, 0.8976], ["B", 0.6422, 0.4981, 0.2888], ["O", 0.2606, 0.4531, 0.819], ["O", 0.1693, 0.592, 0.9076], ["O", 0.6053, 0.6478, 0.5244], ["O", 0.7369, 0.7188, 0.3187], ["O", 0.6896, 0.2526, 0.1679], ["O", 0.5393, 0.1526, 0.683], ["O", 0.5858, 0.3936, 0.0812], ["P", 0.9584, 0.4174, 0.9009], ["P", 0.5503, 0.6289, 0.4325], ["O", 0.0636, 0.0988, 0.3635], ["O", 0.5771, 0.1, 0.1651], ["P", 0.5161, 0.3914, 0.8512], ["O", 0.2662, 0.8436, 0.0915], ["P", 0.38, 0.2597, 0.9658], ["O", 0.5346, 0.4921, 0.8882], ["O", 0.3064, 0.6344, 0.1324], ["O", 0.0046, 0.9393, 0.4538], ["O", 0.4867, 0.3013, 0.9245], ["O", 0.4333, 0.6073, 0.4429]]}, "structure_after_r2scan": {"lattice_angstrom": [[12.564, -1.024, 1.55], [-1.024, 13.452, 0.298], [1.55, 0.298, 12.044]], "sites_fractional": [["P", 0.5259, 0.7731, 0.4053], ["B", 0.558, 0.1206, 0.4581], ["P", 0.2335, 0.4577, 0.4735], ["O", 0.4276, 0.6884, 0.4634], ["P", 0.2881, 0.8503, 0.2019], ["O", 0.1074, 0.9954, 0.1162], ["P", 0.9547, 0.0396, 0.3518], ["O", 0.9908, 0.6718, 0.283], ["O", 0.2144, 0.4094, 0.0106], ["O", 0.4004, 0.1255, 0.2181], ["O", 0.9535, 0.3424, 0.006], ["P", 0.7774, 0.4058, 0.6493], ["O", 0.2528, 0.6561, 0.7126], ["O", 0.8747, 0.3443, 0.6619], ["O", 0.9714, 0.2793, 0.8037], ["O", 0.8401, 0.0391, 0.6457], ["O", 0.1386, 0.3998, 0.5529], ["O", 0.3537, 0.8168, 0.2724], ["B", 0.3009, 0.4124, 0.0737], ["P", 0.062, 0.9114, 0.0436], ["P", 0.2952, 0.4922, 0.2687], ["P", 0.6281, 0.2284, 0.6167], ["O", 0.7131, 0.1496, 0.6133], ["O", 0.2157, 0.5355, 0.3752], ["O", 0.4391, 0.8788, 0.6608], ["O", 0.5065, 0.2907, 0.2303], ["O", 0.3013, 0.9685, 0.176], ["P", 0.9066, 0.2533, 0.7181], ["P", 0.7377, 0.086, 0.7136], ["O", 0.1272, 0.3919, 0.8458], ["O", 0.0095, 0.8243, 0.1416], ["O", 0.0939, 0.7089, 0.8769], ["O", 0.702, 0.3904, 0.7748], ["O", 0.4285, 0.5208, 0.2187], ["O", 0.8345, 0.0442, 0.34], ["O", 0.2269, 0.0388, 0.371], ["O", 0.3696, 0.2966, 0.8532], ["O", 0.227, 0.1269, 0.1783], ["P", 0.7238, 0.2074, 0.1292], ["O", 0.3482, 0.3209, 0.0602], ["P", 0.6764, 0.7196, 0.283], ["P", 0.4978, 0.1761, 0.2606], ["O", 0.9955, 0.9387, 0.9715], ["O", 0.6542, 0.0947, 0.3767], ["O", 0.4251, 0.1696, 0.9827], ["O", 0.4944, 0.6745, 0.0561], ["P", 0.2801, 0.0606, 0.2515], ["P", 0.9649, 0.0846, 0.5858], ["O", 0.5222, 0.4346, 0.7523], ["O", 0.5883, 0.2132, 0.5088], ["O", 0.5018, 0.5268, 0.4265], ["O", 0.3099, 0.4095, 0.3742], ["P", 0.6175, 0.3774, 0.1968], ["O", 0.561, 0.7556, 0.2723], ["O", 0.9658, 0.1047, 0.4557], ["O", 0.4968, 0.041, 0.536], ["O", 0.7533, 0.2123, 0.007], ["O", 0.6483, 0.9455, 0.5574], ["O", 0.9743, 0.2006, 0.619], ["O", 0.2483, 0.4125, 0.1968], ["O", 0.1583, 0.8166, 0.2451], ["O", 0.8172, 0.505, 0.5938], ["P", 0.1178, 0.112, 0.1348], ["O", 0.1198, 0.1809, 0.0411], ["O", 0.1397, 0.7066, 0.0911], ["P", 0.5289, 0.9398, 0.5763], ["P", 0.7758, 0.1405, 0.3339], ["P", 0.1923, 0.666, 0.828], ["O", 0.7112, 0.3329, 0.5809], ["O", 0.793, 0.1546, 0.1959], ["O", 0.61, 0.4266, 0.3115], ["O", 0.6598, 0.6026, 0.2767], ["O", 0.9557, 0.4641, 0.8291], ["O", 0.0464, 0.0312, 0.6114], ["P", 0.4022, 0.3822, 0.7529], ["P", 0.23, 0.7824, 0.0029], ["P", 0.4147, 0.5864, 0.1043], ["O", 0.3878, 0.3543, 0.6433], ["O", 0.4825, 0.1494, 0.384], ["O", 0.5091, 0.8752, 0.4339], ["O", 0.6518, 0.0207, 0.7947], ["O", 0.3875, 0.5007, 0.0273], ["O", 0.8242, 0.229, 0.3793], ["O", 0.2875, 0.7365, 0.9], ["O", 0.1778, 0.8766, 0.9813], ["O", 0.801, 0.1757, 0.7735], ["O", 0.779, 0.774, 0.2143], ["P", 0.064, 0.747, 0.2022], ["P", 0.212, 0.455, 0.896], ["B", 0.5884, 0.5218, 0.3383], ["O", 0.3263, 0.4626, 0.808], ["O", 0.187, 0.5622, 0.9104], ["O", 0.4719, 0.587, 0.6253], ["O", 0.6375, 0.7372, 0.4194], ["O", 0.7093, 0.3081, 0.1942], ["O", 0.5512, 0.2247, 0.7275], ["O", 0.626, 0.44, 0.0956], ["P", 0.9877, 0.3819, 0.8873], ["P", 0.4317, 0.5803, 0.5246], ["O", 0.026, 0.1177, 0.2481], ["O", 0.5995, 0.1428, 0.1808], ["P", 0.5975, 0.4379, 0.841], ["O", 0.3165, 0.8193, 0.0723], ["P", 0.4185, 0.2741, 0.9602], ["O", 0.6248, 0.5353, 0.88], ["O", 0.2951, 0.5959, 0.1817], ["O", 0.9821, 0.9398, 0.3527], ["O", 0.5364, 0.3459, 0.9289], ["O", 0.311, 0.5261, 0.5363]]}, "run_times": ["r²SCAN and HSE06 on the channel's crystal in our DFT code (8 atoms): 8 s on 16 vCPUs (Intel Xeon).", "melt, quench and vibrations of the glass with PET-MAD, 6 runs (109 atoms): 2,769 to 3,545 s each on 4 vCPUs (AMD EPYC).", "r²SCAN relaxation of the glass in our DFT code, 5 runs (109 atoms): 585 to 1,845 s each on 16 vCPUs (AMD EPYC, Intel Xeon).", "levels of the glass in our DFT code, once with HSE06 and twice with dielectric-dependent PBE0, 5 runs (109 atoms): 256 to 562 s each on 16 vCPUs (AMD EPYC, Intel Xeon).", "r²SCAN relaxation of the glass in our DFT code, with no result: 3,229 s on 16 vCPUs (Intel Xeon).", "melt and quench of the insulator on the channel with PET-MAD, 10 runs (282 atoms): 1,109 to 1,612 s each on 16 vCPUs (AMD EPYC, Intel Xeon).", "r²SCAN relaxation of the stack in our DFT code, 10 runs (378 atoms): 290 to 969 s each on 16 vCPUs (AMD EPYC, Intel Xeon)."]}